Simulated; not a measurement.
{"formula": "MgAu3Al", "space_group": "Pmmm", "property": "optical response and colour of a metal", "method": {"name": "r²SCAN", "program": "dft", "known_error": "In our tests on 21 metals, its reflectance near 633 nm missed the measured one by 4 percentage points in the median, but by 19 to 28 in copper, TiN and AuAl₂, and in an earlier test by 38 in VN."}, "notes": ["The spectrum is that of independent particles, without local fields or spin–orbit coupling. The free electrons' damping isn't calculated, but taken as 0.1 eV. The transitions between bands are smeared by 0.1 eV, and their lifetimes, which would smooth peaks and dips, are left out.", "A reflectance is a flat surface's at normal incidence, and the colour is that of its mirror reflection in daylight. They and ε are means over polarisations. The film is free-standing and has that mean ε, and the sunlight is AM1.5G. The sphere is far smaller than the wavelength, and a value for a range is a mean over photon energy.", "r²SCAN puts the filled d bands of Au too high, so any transitions from them begin too low, in a true metal by some tenths of an eV.", "The lowest plasmon is taken as the first energy at which ε₁ rises through zero with an ε₂ under 2, or under 5 if that zero is sharp. The strongest peak of energy loss can lie far higher. Over 8 eV ε₁ often grazes zero, so the plasmon can be many eV wide, and another zero could have counted. Its energy hasn't been tested against measurement."], "values": {"unscreened_plasma_energy_of_free_electrons_eV": 7.23, "least_unscreened_plasma_energy_over_polarisations_eV": 6.79, "polarisation_of_plasmon_and_onset": "along a", "lowest_plasmon_eV": 14.71, "interband_onset_eV": null, "reflectance_percent": {"450 nm": 74, "550 nm": 77, "633 nm": 78, "650 nm": 78}, "permittivity_at_633_nm": {"ε1": -20, "ε2": 15}, "interband_ε2": {"0.5 eV": 69, "0.75 eV": 56, "1 eV": 47, "1.25 eV": 31, "1.5 eV": 20, "2 eV": 14, "3 eV": 5.5, "5 eV": 3.9}, "plasmonic_quality_−ε1/ε2_at_633_nm": 1.3, "colour_CIELAB": {"L*": 90, "a*": 0, "b*": 3, "C*": 3}, "sunlight_absorbed_by_an_opaque_piece_percent": 20, "daylight_through_a_10_nm_film_percent": 26, "width_of_hyperbolic_range_eV": 0.0, "absorption_of_a_small_sphere_in_water_um2_per_um3": {"400 to 700 nm": 16, "700 to 1350 nm": 2.4}, "mean_interband_ε2_from_800_to_2500_nm": 43}, "structure": {"cell": {"a": 3.148, "b": 4.16, "c": 6.909}, "sites": [["Mg", "1a", 0, 0, 0], ["Au", "1d", 0.5, 0, 0.5], ["Au", "2t", 0.5, 0.5, 0.1957], ["Al", "1g", 0, 0.5, 0.5]], "relaxed_in": "r²SCAN", "starting_structure": "a calculated one from the Alexandria database"}, "ground_state": {"method": "r²SCAN", "program": "dft", "energy_above_hull_meV_per_atom": 57, "magnetic_order": "none"}, "notes_on_the_results": {"notes": ["The free electrons' plasma energy is 7.23 eV (7.8 along a, 6.8 along b and 7.1 along c). The plasmon is given for light polarised along a, where the crystal conducts best. That polarisation's ε₁ first rises through zero at 6.96 eV, but with an ε₂ of 2.6 that is too damped to count as a plasmon. With such a loss a zero counts only if its width is under a fifth of its energy, and this one's width is more than that energy. The lowest zero that is sharp, or has little loss, is the plasmon at 14.71 eV.", "For light polarised along a, the ε₂ of the transitions between bands is already over 1 at 0.3 eV, the lowest energy that is looked at, so no onset is given. A clear window, in which it stays under 1 just above the plasmon, is looked for only where the plasmon lies under 5 eV.", "At 633 nm, by axis, ε is −26 + 12i along a, −20 + 15i along b and −14 + 20i along c. Depending on the polarisation, it reflects 85% along a, 79% along b and 70% along c, a contrast of 15 points.", "The absorption of a small sphere of it in water has no strong, clear peak between 0.5 and 5 eV, but rises to 104 μm² per μm³ by 5 eV. The sphere's plasmon needs ε₁ near −3.5 and a small ε₂.", "From 6.96 eV to 8 eV, the highest that is looked at, ε₁ is negative for one polarisation and positive for another. But to count as hyperbolic it has to be larger in size than ε₂ in both, and no such range is 0.05 eV wide. Within that stretch it comes nearest at 7.85 eV, where ε is 0.23 + 2.5i along a, −0.25 + 2.8i along b and −0.16 + 2.2i along c."]}, "run_times": {"this_property": ["r²SCAN single point with independent-particle optics (5 atoms, 660 k-points, 330-point k-mesh for the optics, 64 bands, k·p interpolation between the k-points): 46 s on 4 vCPUs (AMD EPYC)."]}}